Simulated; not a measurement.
{"formula": "SmNbO4", "space_group": "C2/c", "property": "the electronic and static permittivities, Born charges and optical vibrations at Γ", "method": {"name": "the dielectric response, starting from the crystal as relaxed in r²SCAN+D3", "program": "our DFT code", "run_in": "r²SCAN+D3", "as_run": ["Our DFT code calculated the response to a field and the vibrations at Γ by perturbation theory in r²SCAN+D3, for the relaxed crystal."], "by_quantity": ["birefringence: r²SCAN+D3, of the electrons alone, at long wavelengths; in size", "refractive index: r²SCAN+D3, of the electrons alone, at long wavelengths"], "in_general": "Perturbation theory gives the electronic permittivity and, except in most magnets, the Born charges. Where it can't take the ground state's functional, another stands in. Harmonic vibrations give the ions' part. Against measurements, r²SCAN's electronic permittivity was typically 5% off (HSE06's 2%), at worst 31% high or 66% low, and the top frequency 3%. Across 120 crystals, r²SCAN's static permittivity was typically 4% off below 20, and 21% above. Our DFT code gives the electrons' response and force constants. A repeat uses VASP. Our own scripts take slopes where runs give only forces or Berry phases, impose symmetry and sum rules, find the modes, and apply Gonze and Lee's formulas.", "caveats": ["Our PAW files hold the 4f electrons of Sm in the core, as those of a trivalent ion, so its 4f moments and levels are left out unless a method treats that shell by name."]}, "notes": ["Our DFT code calculated the response to a field and the vibrations at Γ by perturbation theory in r²SCAN+D3, for the relaxed crystal."], "values": {"electronic_permittivity": 4.48, "static_permittivity": 19.7, "refractive_index": 2.117, "birefringence": 0.11, "lowest_optical_vibration_at_Γ_in_cm⁻¹": 120, "highest_vibration_at_Γ_without_the_longitudinal_shift_in_cm⁻¹": 814, "highest_vibration_at_Γ_with_the_longitudinal_shift_in_cm⁻¹": 844}, "structure": {"cell": {"a": 7.17, "b": 11.15, "c": 5.133, "beta": 131.49}, "sites": [["Sm", "4e", 0, 0.1288, 0.25], ["Nb", "4e", 0, 0.6067, 0.25], ["O", "8f", 0.1555, 0.2911, 0.6611], ["O", "8f", 0.243, 0.4675, 0.1949]], "relaxed_in": "r²SCAN+D3", "starting_structure": "a calculated one from the Materials Project"}, "notes_on_the_results": {"notes": ["Electronic permittivity ε∞, with the ions held: 4.29 along b, and from 4.39 to 4.76 in the plane of a and c, with a mean of 4.48. Well below the gap and above the vibrations, the mean gives a refractive index of 2.117, and the birefringence is 0.110.", "Born charges in e, as means over directions: Sm +4.37, Nb +5.43 (principal values +4.75, +5.19 and +6.35), O1 −2.44 (principal values −4.13, −1.91 and −1.27), O2 −2.46 (principal values −3.77, −1.85 and −1.77).", "Static permittivity, with the ions free and the cell held: 12.7 along b, and from 14.6 to 31.9 in the plane of a and c, with a mean of 19.7. Of the 15.2 that the ions add to the mean, 7.06 comes from the vibration at 132 cm⁻¹ (kinetic energy 84% O and 11% Nb), 1.57 from that at 240 cm⁻¹ (90% O) and 1.50 from that at 171 cm⁻¹ (88% O and 12% Sm). The polar vibrations' mean frequency, weighted by what each adds and taken over inverse squares, is 169 cm⁻¹.", "Optical vibrations at Γ, without the longitudinal shift, run from 120 to 814 cm⁻¹, and number 33. The lowest one's kinetic energy is 48% Nb, 34% Sm and 18% O, and the highest one's 96% O. With the field that a long polar wave brings, the highest frequency in any direction is 844 cm⁻¹, and that vibration's kinetic energy is 81% O and 18% Nb."]}, "run_times": {"this_calculation": ["Our DFT code, r²SCAN+D3 DFPT Γ-point phonons, permittivity and Born charges with their ground state (12 atoms, 60 k-points, 72-point k-mesh for the field's response in a reduced basis): 2.4 min on 16 vCPUs (AMD EPYC)."]}}